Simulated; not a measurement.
{"formula": "Sc2Rh4GeSi", "space_group": "Amm2", "property": "band gap", "method": {"name": "HSE06, without phonons or spin–orbit coupling", "program": "dft", "known_error": "In our tests HSE06 closed several narrow gaps, of up to 0.3 eV, and an optical one of 0.75 eV. A zero can also be false where the real crystal has a lower symmetry."}, "structure": {"cell": {"a": 7.277, "b": 3.089, "c": 10.817}, "sites": [["Sc", "2a", 0, 0, 0], ["Sc", "2b", 0.5, 0, 0.0546], ["Rh", "4c", 0.212, 0, 0.6602], ["Rh", "4c", 0.2988, 0, 0.3897], ["Ge", "2a", 0, 0, 0.2737], ["Si", "2b", 0.5, 0, 0.7818]], "relaxed_in": "r²SCAN", "starting_structure": "a calculated one from the Open Quantum Materials Database"}, "values": {"band_gap_eV": 0.0}, "ground_state": {"method": "r²SCAN", "program": "dft", "energy_above_hull_meV_per_atom": 71, "band_gap_eV": 0.0, "magnetic_order": "none"}, "run_times": {"this_property": ["HSE06 single point with band energies (8 atoms, 144 k-points, bands at 11 k-points): 33 s on 16 vCPUs (AMD EPYC)."]}}